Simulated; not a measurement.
{"material": "amorphous Ge₄₀Sb₈Te₅₂", "family": "selector and phase-change alloys", "design": {"base": "Te", "second": "Ge", "second_percent": 40, "third": "Sb", "third_percent": 8, "fourth": null, "fourth_percent": 0}, "nominal_atomic_percent": {"Ge": 40.0, "Sb": 8.0, "Te": 52.0}, "method": "One cell of this glass, which learned potentials quenched from the melt and DFT then relaxed. One cell's values scatter about the glass's. The melts were cooled under a load, which was chosen to bring six trial glasses near their measured densities. So fast a quench leaves more disorder than a real glass has, and the composition may really crystallise or unmix. The cells were relaxed in r²SCAN+rVV10 at one k-point, without spin, first by VASP and then more tightly by our DFT code, which moved this cell's atoms by up to 1.63 Å. The density, the neighbours, the spectrum and HSE06's levels are our DFT code's, of the cells as it left them. The moduli, the formation energy and any dielectric constant are VASP's, of the cells as VASP had left them. A cell counts as relaxed if no force is over 0.15 eV/Å. A learned potential proposes how the ions follow a strain or a field, and directions in which it slides are pinned. That can leave one cell's modulus a fifth too high. The moduli are Voigt's averages, an upper bound. Neighbours are counted within 0.4 Å of the sum of their covalent radii but not across four-membered rings, and their means are over the atoms. The mean bond length averages each kind of bond's median. The formation energy is from the elements' crystals and molecules, whose runs had their own cutoff and k-meshes, with no correction. The electrons' responses are plain r²SCAN's. The spectrum is our DFT code's, of independent electrons on a 2×2×2 mesh, with the empty bands raised by HSE06's shift. Tauc's line is fitted where α is 100,000 to 400,000 per cm. The index is at 1550 nm, from that spectrum alone. The index leaves out the defects' absorption, below the Tauc gap or under 0.25 eV in r²SCAN. A nearly gapless cell's index can be a fifth from the others'. In plain r²SCAN this cell's gap is 0.39 eV at Γ, but 0.25 eV on the spectrum's mesh, so a gap at Γ overstates its band gap.", "check_against_measurements": {"summary": "Against measurements on chalcogenide films and glasses, this method's mean error, and its root-mean-square error in a change, were: density 3% low and 4% (32 cases, and 1 with no value); Young's modulus 14% low and 20% (32 cases); index 7% high and 11% (18 cases); dielectric constant κ 4% high and 24% (8 cases, and 2 with no value); Tauc gap 22% low and 29% (27 cases). Over amorphous materials of all sorts, they were 1% high and 2% for 50 bond lengths, and 1% high and 13% for 53 coordination numbers. Between like materials the Tauc gap did no better than predicting no change. There were too few cases to judge dielectric constant κ. No formation energy or thermal conductivity was compared. The check didn't have our DFT code's relaxation, spectra and levels, so the errors with those are untested.", "properties": {"density": {"bar": "met", "least_change_taken_as_resolved": "10%"}, "Young's modulus": {"bar": "missed, with an error in a change of 20%, against a bar of 13% and 44% for predicting no change", "least_change_taken_as_resolved": "22%"}, "refractive index": {"bar": "missed, with an error in a change of 11%, against a bar of 3.5% and 22% for predicting no change", "least_change_taken_as_resolved": "13%"}, "mean bond length": {"bar": "missed, with an error in a change of 2.7% among films, against a bar of 2% and 22% for predicting no change", "least_change_taken_as_resolved": "4%"}, "mean coordination number": {"bar": "missed, with an error in a change of 13% (15% among films), against a bar of 10% and 69% for predicting no change", "least_change_taken_as_resolved": "17%"}}, "failed": {"Tauc gap, between like materials": "an error in a change of 29%, against a bar of 9% and 24% for predicting no change"}}, "atoms_in_the_cell": {"Ge": 40, "Sb": 8, "Te": 52}, "density_g_per_cm3": 5.654, "youngs_modulus_gpa": null, "mean_coordination": 2.9, "mean_bond_length_angstrom": 2.749, "formation_energy_ev_per_atom": 0.062, "refractive_index": 4.852, "tauc_gap_ev": 0.626, "bulk_modulus_gpa": null, "shear_modulus_gpa": null, "hse06_gap_between_levels_at_gamma_ev": 0.622, "failures": ["It gave no response to a field. As VASP had left it, its gap in r²SCAN is under 0.25 eV, which is too narrow for a finite field."], "structure_from_the_learned_potential": {"cubic_cell_side_angstrom": 14.455, "positions_angstrom": {"Ge": [[6.547, 5.625, 6.642], [7.406, 10.909, 3.086], [10.136, 10.331, 8.66], [14.408, 11.837, 4.732], [10.778, 6.448, 7.612], [10.878, 8.022, 13.1], [0.941, 1.606, 3.732], [0.548, 11.738, 14.326], [13.081, 9.138, 13.303], [0.82, 0.804, 12.605], [8.483, 11.632, 12.716], [4.402, 3.322, 5.041], [6.218, 9.607, 7.545], [9.712, 3.568, 12.498], [1.349, 10.994, 12.013], [6.589, 2.023, 8.123], [3.458, 9.655, 11.445], [5.142, 4.975, 11.599], [12.23, 13.968, 6.708], [10.314, 7.142, 3.086], [10.749, 1.825, 9.228], [13.626, 3.835, 10.243], [1.801, 4.969, 7.929], [12.911, 2.374, 1.303], [8.155, 13.019, 0.338], [12.89, 0.151, 12.075], [10.568, 5.651, 13.806], [12.065, 3.153, 5.172], [13.308, 7.0, 5.022], [3.534, 4.261, 1.21], [6.462, 0.772, 11.925], [2.305, 5.642, 11.567], [0.623, 8.118, 0.114], [2.577, 5.336, 5.343], [7.643, 13.517, 8.452], [0.492, 5.884, 1.422], [13.753, 9.921, 11.063], [13.367, 7.74, 9.751], [11.013, 12.84, 12.427], [5.805, 7.268, 3.239]], "Sb": [[3.889, 10.556, 4.959], [1.178, 9.363, 7.872], [11.186, 10.495, 4.673], [6.907, 1.458, 2.015], [3.738, 13.169, 13.699], [3.062, 14.076, 6.746], [6.519, 7.395, 14.367], [8.95, 0.379, 3.821]], "Te": [[12.95, 14.047, 4.097], [12.138, 8.8, 6.795], [8.519, 1.097, 14.174], [0.25, 4.273, 3.906], [3.667, 10.841, 8.026], [4.245, 1.442, 13.294], [8.993, 9.499, 14.328], [7.092, 3.195, 10.967], [8.72, 5.899, 1.248], [0.79, 14.217, 0.636], [2.061, 13.334, 11.145], [5.44, 0.935, 5.666], [10.419, 5.373, 5.146], [12.599, 8.411, 2.663], [5.75, 4.468, 14.293], [5.484, 11.384, 12.357], [10.645, 7.903, 10.484], [8.149, 7.004, 8.121], [12.015, 11.757, 10.188], [7.635, 11.002, 9.58], [2.513, 12.964, 4.096], [6.43, 11.694, 5.608], [10.027, 12.305, 6.583], [2.014, 3.209, 9.938], [5.856, 13.269, 1.709], [4.943, 4.213, 8.131], [12.34, 5.088, 1.302], [10.13, 1.726, 6.727], [2.733, 7.144, 9.214], [0.092, 12.265, 7.372], [13.58, 4.957, 7.696], [13.947, 6.197, 11.874], [5.039, 9.753, 2.273], [10.533, 2.532, 2.828], [3.249, 6.434, 2.597], [10.014, 12.817, 2.203], [1.422, 1.884, 6.362], [4.817, 7.416, 5.803], [6.921, 4.214, 4.478], [3.079, 7.88, 13.418], [6.872, 7.087, 11.615], [1.181, 10.116, 1.814], [10.642, 4.298, 10.062], [1.446, 4.042, 14.158], [13.185, 0.959, 9.524], [12.254, 2.48, 13.128], [8.759, 8.849, 4.456], [9.242, 0.115, 10.501], [5.215, 0.064, 9.411], [12.387, 11.402, 0.015], [3.626, 2.13, 2.69], [1.339, 8.209, 5.237]]}}, "structure_relaxed_by_dft": {"cubic_cell_side_angstrom": 14.562, "positions_angstrom": {"Ge": [[6.522, 5.818, 6.766], [7.184, 10.858, 2.991], [10.169, 10.423, 8.738], [14.5, 12.068, 4.683], [10.795, 6.465, 7.539], [11.153, 8.011, 12.998], [0.939, 1.292, 4.11], [0.485, 11.94, 14.353], [13.256, 9.303, 13.216], [0.937, 0.871, 12.53], [7.633, 12.232, 12.195], [4.542, 3.398, 4.796], [6.039, 9.515, 7.538], [9.918, 3.449, 12.742], [1.341, 11.179, 12.08], [6.826, 2.298, 8.452], [3.336, 9.683, 11.552], [5.302, 4.828, 11.857], [12.251, 14.081, 6.924], [10.3, 7.338, 3.064], [10.813, 1.932, 9.158], [13.66, 3.863, 10.435], [1.665, 5.013, 8.333], [12.998, 2.442, 1.361], [7.943, 12.288, 0.819], [13.086, 0.167, 12.067], [10.798, 5.665, 13.874], [11.992, 3.004, 4.953], [13.397, 7.335, 4.833], [3.642, 4.383, 1.253], [6.819, 0.367, 12.246], [2.252, 5.739, 11.833], [0.529, 8.279, 0.096], [2.384, 3.967, 6.082], [7.562, 13.872, 8.288], [0.518, 6.151, 1.56], [13.97, 10.054, 10.966], [13.806, 7.709, 9.764], [11.112, 13.051, 12.349], [5.809, 7.268, 3.331]], "Sb": [[3.726, 10.691, 4.904], [0.977, 9.624, 7.85], [11.09, 10.779, 4.625], [6.953, 1.386, 1.569], [3.709, 13.246, 14.169], [3.677, 14.152, 6.833], [7.039, 7.871, 14.212], [8.827, 0.453, 3.675]], "Te": [[13.078, 14.487, 4.306], [12.068, 8.826, 6.78], [8.789, 0.413, 14.197], [0.428, 4.004, 4.239], [3.605, 10.864, 7.984], [4.641, 1.256, 13.601], [9.23, 9.695, 13.693], [7.206, 2.86, 11.271], [8.87, 6.108, 1.168], [0.911, 14.442, 0.535], [2.321, 13.451, 11.311], [5.706, 1.182, 5.694], [10.5, 5.492, 4.987], [12.484, 8.666, 2.536], [5.881, 4.691, 14.552], [5.359, 11.022, 13.018], [11.086, 7.902, 10.37], [8.239, 7.22, 8.112], [12.151, 11.82, 10.137], [7.566, 11.408, 9.593], [2.456, 13.112, 3.979], [6.408, 11.611, 5.618], [10.043, 12.423, 6.677], [1.964, 3.188, 10.163], [5.707, 13.448, 2.021], [5.105, 4.381, 8.414], [12.524, 5.143, 1.367], [10.151, 1.736, 6.633], [2.612, 7.251, 9.344], [0.072, 12.47, 7.337], [13.633, 4.983, 7.916], [14.1, 6.248, 12.04], [4.919, 9.674, 2.297], [10.45, 2.557, 2.629], [3.343, 6.15, 3.115], [10.127, 12.867, 2.411], [1.55, 1.517, 6.794], [4.766, 7.607, 5.893], [7.058, 4.381, 4.621], [2.965, 7.958, 13.567], [7.273, 6.767, 11.669], [1.123, 10.316, 1.727], [10.628, 4.303, 10.213], [1.465, 4.231, 14.411], [13.262, 1.049, 9.547], [12.479, 2.502, 13.264], [8.751, 9.018, 4.43], [9.387, 0.028, 10.227], [5.176, 0.32, 9.395], [12.44, 11.58, 14.385], [3.828, 2.162, 2.592], [1.176, 8.781, 5.161]]}}, "structure_as_vasp_had_left_it": {"cubic_cell_side_angstrom": 14.52, "positions_angstrom": {"Ge": [[6.525, 5.603, 6.712], [7.355, 10.955, 3.133], [10.165, 10.394, 8.633], [14.339, 11.973, 4.65], [10.774, 6.411, 7.622], [11.077, 8.015, 13.065], [0.82, 1.473, 3.883], [0.589, 11.811, 14.382], [13.212, 9.281, 13.248], [0.966, 0.866, 12.568], [8.318, 11.643, 12.696], [4.341, 3.309, 5.119], [6.209, 9.626, 7.693], [9.692, 3.536, 12.432], [1.395, 11.067, 12.043], [6.564, 1.931, 7.892], [3.455, 9.61, 11.458], [5.284, 5.105, 11.807], [12.366, 14.074, 6.813], [10.326, 7.245, 3.137], [10.852, 1.815, 9.099], [13.723, 3.825, 10.302], [1.91, 4.956, 8.178], [12.862, 2.336, 1.286], [8.184, 13.003, 0.371], [13.056, 0.174, 12.077], [10.635, 5.639, 13.783], [11.994, 2.945, 4.999], [13.32, 7.03, 4.975], [3.638, 4.292, 1.206], [6.649, 0.813, 11.888], [2.178, 5.669, 11.842], [0.575, 8.174, 0.116], [2.422, 5.391, 5.314], [7.682, 13.679, 8.381], [0.457, 5.897, 1.478], [13.867, 10.078, 10.99], [13.605, 7.765, 9.797], [11.058, 13.039, 12.403], [5.844, 7.221, 3.385]], "Sb": [[3.779, 10.577, 5.011], [1.216, 9.226, 8.092], [11.237, 10.617, 4.691], [6.738, 1.535, 1.616], [3.821, 13.233, 13.853], [2.722, 14.049, 6.867], [6.867, 7.805, 14.419], [8.678, 0.524, 3.702]], "Te": [[12.974, 14.325, 4.124], [12.132, 8.776, 6.79], [8.739, 0.974, 14.176], [0.142, 4.211, 3.914], [3.688, 10.877, 8.067], [4.511, 1.451, 13.487], [9.229, 9.584, 14.32], [7.132, 3.303, 10.949], [8.816, 6.021, 1.254], [1.076, 14.298, 0.593], [2.205, 13.401, 11.169], [5.238, 0.843, 5.703], [10.474, 5.386, 5.075], [12.601, 8.48, 2.634], [5.906, 4.597, 14.444], [5.591, 11.068, 12.937], [10.898, 7.948, 10.417], [8.162, 6.971, 8.193], [12.027, 11.844, 10.153], [7.679, 11.2, 9.585], [2.416, 13.09, 4.126], [6.362, 11.632, 5.686], [10.148, 12.405, 6.619], [2.056, 3.184, 10.186], [5.843, 13.333, 1.721], [4.919, 4.132, 8.19], [12.402, 5.032, 1.261], [10.081, 1.653, 6.606], [2.844, 7.234, 9.418], [0.047, 12.3, 7.316], [13.734, 5.047, 7.834], [13.971, 6.218, 12.012], [5.059, 9.697, 2.417], [10.403, 2.578, 2.701], [3.286, 6.373, 2.751], [10.006, 12.943, 2.328], [1.248, 1.894, 6.502], [4.792, 7.434, 5.903], [6.903, 4.131, 4.567], [3.052, 7.969, 13.536], [7.204, 7.105, 11.749], [1.15, 10.176, 1.847], [10.742, 4.272, 10.023], [1.486, 4.049, 14.278], [13.331, 0.982, 9.524], [12.248, 2.473, 13.172], [8.8, 8.941, 4.518], [9.304, 0.149, 10.414], [5.282, 0.122, 9.454], [12.473, 11.566, 14.452], [3.698, 2.176, 2.692], [1.3, 8.217, 5.356]]}}, "notes_on_the_results": {"why_null": "Values of youngs_modulus_gpa, bulk_modulus_gpa and shear_modulus_gpa that aren't known to be sound are left out."}, "run_times": ["melt and quench on a learned NEP in LAMMPS, and an anneal on PET-MAD-S 1.6, 6 runs (100 atoms): 736 to 927 s each on 4 vCPUs (AMD EPYC, Intel Xeon).", "r²SCAN+rVV10 relaxation in our DFT code, 6 runs (100 atoms): 82 to 275 s each on 8 vCPUs (AMD EPYC).", "r²SCAN optical spectrum and HSE06 levels in our DFT code, 6 runs (100 atoms): 103 to 269 s each on 16 vCPUs (AMD EPYC, Intel Xeon)."]}